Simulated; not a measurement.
{"formula": "Ga5P3Se3", "space_group": "Pmm2", "property": "point defect", "of": {"defect": "P vacancy", "site": ["P", "1c", 0.5, 0, 0.7516]}, "method": {"name": "HSE06 supercell at one k-point, with the atoms held where r²SCAN left them after a search in PBEsol, and corrected for its size", "program": "VASP 6.6.1, with our DFT code for the band gap and the permittivities, and pydefect 0.10.1 for the correction", "known_error": "Seven anion vacancies' levels were 0.5 eV from measured ones on average; it binds localised holes less deeply than our study in r²SCAN, by up to 2 eV in the widest gaps."}, "caution": "Some of these results are doubtful; see the notes after them.", "values": {"host_band_gap_eV": 1.59, "stable_charges": [0, -1, -2], "further_charges_may_be_stable": true, "transition_levels": [{"charges": "0/-1", "above_valence_band_eV": null, "below_conduction_band_eV": null}, {"charges": "-1/-2", "above_valence_band_eV": 1.58, "below_conduction_band_eV": 0.01}]}, "structure": {"cell": {"a": 3.86, "b": 11.578, "c": 5.509}, "sites": [["Ga", "1a", 0, 0, 0], ["Ga", "2g", 0, 0.3365, 0.0084], ["Ga", "2h", 0.5, 0.1632, 0.4969], ["P", "1c", 0.5, 0, 0.7516], ["P", "2g", 0, 0.1667, 0.2493], ["Se", "1b", 0, 0.5, 0.2591], ["Se", "2h", 0.5, 0.3412, 0.7306]], "relaxed_in": "r²SCAN", "starting_structure": "a calculated one, made by putting other elements into a structure from the Materials Project or the Crystallography Open Database and relaxing it with the learned potential PET-OMat"}, "ground_state": {"method": "r²SCAN", "program": "our DFT code", "energy_above_hull_meV_per_atom": 6, "magnetic_order": "none"}, "notes_on_the_results": {"notes": ["Charges from +3 to −3 were calculated, in a supercell of 55 atoms whose images lie 9.5 Å apart. There, at one mean-value k-point, away from Γ, VASP relaxed 20 defect structures with PBEsol, and then, with r²SCAN, the best at each charge that the defect held. A relaxation stops, often at its first step in the second functional, once it is predicted to gain under 4 meV more in the first or 8 meV in the second, and that gain is counted. One that runs out of steps may have up to 50 meV left. The size correction (after Kumagai and Oba) uses a static permittivity of 10.4 to 11.9 by axis. Of two sites it is on the one that is lowest at a charge of +3, by 0.22 eV in PBEsol. Its other charges were started only there, and on another site its levels may differ.", "VASP then ran HSE06 on four of the defect's structures and on the perfect cell, with the atoms held. Those are the states that were stable in r²SCAN or might become so, and the hybrid hasn't tested any other charge. The valence-band top is the perfect cell's highest level, moved by r²SCAN's step from its k-point to the true top, and the gap of 1.6 eV is HSE06's by our DFT code.", "A carrier is widely spread in the hybrid. In so small a cell its exchange with itself and the size correction then make its level too deep, so that isn't settled. In our tests such acceptors came out 0.15 to 0.35 eV deeper than measured.", "As the Fermi level rises through the gap, the defect's charge goes from 0 to −1, then −2. (0/−1) isn't settled, and came out 0.30 eV above the valence-band top and 1.29 eV below the conduction-band bottom. (−1/−2) lies 1.58 eV above the valence-band top and 0.01 eV below the conduction-band bottom. No positive state was found to be stable in the gap (but no starting structure put a second hole into the first one's distortion).", "Counting from the valence-band top, the study from r²SCAN's energies, in the same gap, has (0/−1) at 0.36 eV; (−1/−2) at 1.46 eV; (−2/−3) at 1.48 eV. That study's energy at a charge of 0 isn't plain r²SCAN's, whose self-interaction tends to spread a carrier. The trapped hole's energy is taken from its orbital, as calculated in the same structure without that carrier.", "At a charge of 0, with one unpaired electron and 73% of the atoms' spin on two Se, its 4 nearest Ga (at first 2.36 Å away) move about 0.3 Å inwards. At a charge of −1, its 4 nearest Ga (at first 2.36 Å away) move about 0.35 Å inwards. At a charge of −2, with one unpaired electron and 48% of the atoms' spin on two Ga, its 4 nearest Ga (at first 2.36 Å away) move about 0.4 Å inwards.", "At a charge of 0 a carrier has a wide orbital, which in so small a cell gains up to 0.11 eV too much by exchange with itself, so it may be bound that much less. With self-interaction taken out, the study in r²SCAN traps a hole 0.36 eV from the valence-band top, at a charge of 0. Methods can differ by half an eV or more on such a carrier, even on one structure.", "That near the conduction-band bottom, and at so high a charge, (−1/−2) may not lie in the gap at all, given the error of the correction for the cell's size.", "The study in r²SCAN has these doubts, which the hybrid hasn't tested. With the Fermi level at the valence-band top, Se on P's site and a distant vacancy of Se together cost 1.6 eV less, so there this vacancy may turn into such a pair.", "The remaining notes are on the crystal's structure and ground state.", "At its size, the gap in r²SCAN is typically 20 to 40% too narrow, by our tests, and can be under half the real one."]}, "run_times": {"this_property": ["Our DFT code, r²SCAN single point (11 atoms, 32 k-points): 10 s on 4 vCPUs (AMD EPYC).", "Our DFT code, HSE06 single point with band energies (11 atoms, 64 k-points, bands at 4 k-points): 1.8 min on 16 vCPUs (AMD EPYC).", "Our DFT code, r²SCAN single point with band energies (11 atoms, 72 k-points, bands at 4 k-points): 13 s on 4 vCPUs (AMD EPYC).", "Our DFT code, r²SCAN DFPT Γ-point phonons, permittivity and Born charges with their ground state (11 atoms, 100 k-points, 384-point k-mesh for the density and further k-points of its own for the field's response): 87 s on 16 vCPUs (AMD EPYC).", "pydefect, finite-size charge corrections, 28 runs: 2 to 3 s each on 4 vCPUs, summing to 62 s.", "Its runs, timed or not, include those on the perfect crystal, and the semilocal search for the defect's structures."]}}